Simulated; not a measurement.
{"formula": "K4GeSe4", "space_group": "P-43n", "property": "point defect", "of": {"defect": "As on Se's site", "site": ["Se", "24i", 0.0984, 0.3472, 0.614]}, "method": {"name": "r²SCAN+rVV10 supercell at one k-point, searched from several starting structures in PBEsol, corrected for its size, and set against HSE06's band edges", "program": "VASP 6.6.1, with our DFT code for the band edges and the permittivity, and pydefect 0.10.1 for the correction", "known_error": "Twenty-four acceptors' levels were 0.26 eV from measured ones on average, and mostly too deep; formation energies were 0.5 eV off for Schottky and Frenkel pairs, nearly all in halides, and a like calculation of neutral oxygen vacancies was 0.8 eV off."}, "notes": ["The remaining notes are on the crystal's structure and ground state.", "The gap in r²SCAN+rVV10 is typically 20 to 30% too narrow, by our tests."], "caution": "Some of these results are doubtful; see the notes after them.", "values": {"host_band_gap_eV": 3.23, "stable_charges": [2, 1, 0, -1], "transition_levels": [{"charges": "+2/+1", "above_valence_band_eV": 0.04, "below_conduction_band_eV": 3.19}, {"charges": "+1/0", "above_valence_band_eV": 0.94, "below_conduction_band_eV": 2.3}, {"charges": "0/-1", "above_valence_band_eV": 1.96, "below_conduction_band_eV": 1.28}], "formation_energy_with_fermi_level_at_valence_band_top_eV": {"+3": 0.42, "+2": 0.2, "+1": 0.24, "0": 1.18, "-1": 3.13}, "formation_energy_with_fermi_level_in_mid_gap_eV": 1.18, "growth_for_these_energies": {"favours_the_defect": "most", "chemical_potentials_from_elements_at_0_K_eV": {"As": -0.06, "Se": -1.2}, "in_equilibrium_with": ["solid K₃GeSe₃ from the Materials Project", "solid K₃As₇ from the Materials Project", "solid K₂Se from the Materials Project"]}, "unpaired_electrons": {"+2": 1, "+1": 0, "0": 1, "-1": 0}, "capture_of_a_carrier": {"charge_before": -1, "captures": "hole", "zero_phonon_line_eV": 1.95, "relaxation_energy_eV": 0.47, "mean_phonon_energy_meV": 24, "huang_rhys_factor": 20.0, "classical_barrier_to_nonradiative_capture_eV": 1.15, "emission_peak_if_radiative_eV": 1.48, "emission_width_at_300_K_eV": 0.38}}, "structure": {"cell": {"a": 13.19}, "sites": [["K", "8e", 0.1498, 0.1498, 0.1498], ["K", "24i", 0.089, 0.3507, 0.8677], ["Ge", "2a", 0, 0, 0], ["Ge", "6c", 0.25, 0.5, 0], ["Se", "8e", 0.3969, 0.3969, 0.3969], ["Se", "24i", 0.0984, 0.3472, 0.614]], "relaxed_in": "r²SCAN+rVV10", "starting_structure": "a calculated one from the Materials Project"}, "ground_state": {"method": "r²SCAN+rVV10", "program": "our DFT code", "energy_above_hull_meV_per_atom": 0, "magnetic_order": "none"}, "notes_on_the_results": {"notes": ["Charges from +3 to −1 were calculated, in a supercell of 72 atoms whose images lie 13.2 Å apart. There, at one mean-value k-point, away from Γ, VASP relaxed 20 defect structures with PBEsol, and then, with r²SCAN+rVV10, the best at each charge that the defect held. A relaxation stops, often at its first step in the second functional, once it is predicted to gain under 4 meV more in the first or 8 meV in the second, and that gain is counted. One that runs out of steps may have up to 50 meV left. The size correction (after Kumagai and Oba) uses a static permittivity of 6.6. Of two sites it is on the one that is lowest at a charge of −1, by 0.05 eV in PBEsol. Its other charges were started only there, and on another site its levels may differ.", "Aligned by the mean electrostatic potential, HSE06's valence-band top lies 0.35 eV below r²SCAN+rVV10's, and its conduction-band bottom 0.26 eV above r²SCAN+rVV10's, whose gap is 2.62 eV with the supercell's settings. Unless it is said below, a deep level stays put while those edges move, so its depth changes by that edge's shift.", "At a charge of −1, it has 1 Ge at 2.33 Å and 4 K at 3.21 to 3.38 Å, where Se had 1 Ge at 2.36 Å and 4 K at 3.27 to 3.38 Å. At a charge of 0, with one unpaired electron and 69% of the atoms' spin on one As, it has 1 Ge at 2.37 Å and 4 K at 3.34 to 3.54 Å, where Se had 1 Ge at 2.36 Å and 4 K at 3.27 to 3.38 Å. At a charge of +1, it has 1 Ge at 2.34 Å, 1 Se at 2.55 Å and 3 K at 3.27 to 3.36 Å, where Se had 1 Ge at 2.36 Å and 6 K at 3.27 to 3.47 Å (of which 3 K are now 3.62 to 4.26 Å away), and lies 0.9 Å off the site. At a charge of +2, with one unpaired electron and 68% of the atoms' spin on one As and one Se, it has 1 Se at 2.42 Å, 1 Ge at 2.43 Å and 1 K at 3.30 Å, where Se had 1 Ge at 2.36 Å and 4 K at 3.27 to 3.38 Å (of which 3 K are now 4.10 to 4.91 Å away), and lies 1.6 Å off the site.", "At a charge of +3 it or the atoms near it can rearrange, but the best such structure that was found misses being stable by 0.22 eV where it comes nearest: it has 2 Se at 2.45 Å, 1 Ge at 2.55 Å and 1 K at 3.21 Å, where Se had 1 Ge at 2.36 Å and 4 K at 3.27 to 3.38 Å (of which 3 K are now 4.15 to 5.42 Å away), and lies 2.0 Å off the site, and 3 Se atoms have moved 0.9 to 1.1 Å towards the defect's site.", "At a charge of −1 the defect can capture a hole from the valence-band top, which frees 1.95 eV. The atoms then move, by 3.0 amu^½ Å in mass-weighted distance, and give 0.47 eV to phonons, so the emission peaks at 1.48 eV. Of that relaxation, 0.18 eV is the correction for the cell's size, mostly for the ions' polarisation beyond it. The motion and its forces are only those within the cell. By the forces that set off that motion, the phonons' mean energy is 24 meV, and so the Huang–Rhys factor is 20. That makes the band 0.25 eV wide at half its height in the cold, and 0.38 eV at 300 K. The two states' parabolas cross 1.2 eV up, which is the classical barrier to capture without light. Any error in HSE06's gap passes into these energies. Stiff modes rule the phonons' mean energy, so the Huang–Rhys factor is a lower bound. The hole is taken from its band's edge, though by this method it first traps itself in this crystal, by 0.50 eV, which would lower the zero-phonon line by as much. In our tests in GaN, this method's emission peaks were 0.15 to 0.9 eV too low.", "That near the valence-band top, and at so high a charge, (+2/+1) may not lie in the gap at all, given the error of the correction for the cell's size.", "With the Fermi level less than 0.10 eV below the conduction-band bottom its energy is below zero, so it would form until it had pushed the Fermi level back.", "The size correction reaches 2.0 eV, so the energy at a charge of +3 is less sure. The level (+2/+1) lies inside r²SCAN's own valence band, and would leave the gap if it moved with that edge to HSE06's. By this method, the last hole at a charge of +2 is bound hardly more deeply, if at all, than one that traps itself in the perfect crystal, which gains 0.50 eV with its self-interaction avoided. So it may belong or pass to the host, and that charge may not be stable. Only the nearest neighbours are listed, so longer bonds may be left out. HSE06 often makes so wide a gap too narrow, by a few tenths of an eV or, in the widest, by over 2 eV, so levels may lie further from one edge or both than is given, and one just inside the true gap may be missed. The edges' error also passes into the formation energies of charged states, and of those with a shallow or localised carrier."]}, "run_times": {"this_property": ["Our DFT code, r²SCAN single point (72 atoms, 4 k-points): 59 s on 4 vCPUs (Intel Xeon).", "Our DFT code, r²SCAN single point (72 atoms, 3×3×3 k-mesh): 55 s on 16 vCPUs (Intel Xeon).", "Our DFT code, r²SCAN single point with band energies, 4 runs (72 atoms): from 40 s (4 k-points, bands at 7 k-points) to 63 s (4 k-points, bands at 6 k-points) on 16 vCPUs (Intel Xeon), summing to 3.5 min.", "Our DFT code, HSE06 single point with band energies (72 atoms, 4 k-points, bands at 1 k-point): 46 min on 32 vCPUs (Intel Xeon).", "Our DFT code, r²SCAN DFPT Γ-point phonons, permittivity and Born charges with their ground state (72 atoms, 2×2×2 k-mesh, 4×4×4 k-mesh for the field's response in a reduced basis): 2.3 h on 32 vCPUs (Intel Xeon).", "pydefect, finite-size charge corrections, 22 runs: 2 to 4 s each on 4 vCPUs, summing to 67 s.", "Its runs, timed or not, include those on the perfect crystal, and any on an element, but not those behind its hull of competing phases."]}}